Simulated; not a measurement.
{"formula": "La4FeSb2S10", "space_group": "Pbcm", "property": "the gap and the moments in a hybrid functional", "method": {"name": "a hybrid functional, starting from the crystal as relaxed in r²SCAN", "program": "dft", "settings": {"hybrid": "r2SCAN0"}, "run_in": "r²SCAN0", "as_run": ["The DFT code calculated the crystal as relaxed in r²SCAN, with no atom moved and in its magnetic order, in r²SCAN0, which has 25% exact exchange at every range, with the rest of exchange and correlation from r²SCAN."], "in_general": "Bands and any moments are made self-consistent in the hybrid from the ground state's magnetic order, with atoms held and without spin–orbit coupling. The less a crystal screens, the more exact exchange it needs. In our tests against 125 nonmagnetic solids' measured gaps, HSE06 was mostly nearer where PBE0 gave under 5 eV, which averaged 0.5 too wide. PBE0 was nearer above. Beyond 6.5 eV both fell short. The DFT code gives the levels and the moments, and our own scripts find the band edges among them."}, "notes": ["The DFT code calculated the crystal as relaxed in r²SCAN, with no atom moved and in its magnetic order, in r²SCAN0, which has 25% exact exchange at every range, with the rest of exchange and correlation from r²SCAN."], "values": {"band_gap_by_r²SCAN0_in_eV": 2.93}, "structure": {"cell": {"a": 15.109, "b": 7.679, "c": 13.352}, "sites": [["La", "4c", 0.1245, 0.25, 0], ["La", "4c", 0.6256, 0.25, 0], ["La", "4d", 0.1907, 0.618, 0.25], ["La", "4d", 0.4376, 0.3773, 0.25], ["Fe", "4c", 0.3767, 0.25, 0], ["Sb", "4d", 0.0366, 0.9566, 0.25], ["Sb", "4d", 0.2841, 0.0455, 0.25], ["S", "4d", 0.1265, 0.2354, 0.25], ["S", "4d", 0.3739, 0.7598, 0.25], ["S", "8e", 0.0441, 0.5744, 0.1049], ["S", "8e", 0.2088, 0.588, 0.605], ["S", "8e", 0.2914, 0.0768, 0.6012], ["S", "8e", 0.4639, 0.0884, 0.1045]], "relaxed_in": "r²SCAN", "starting_structure": "a measured one from the Crystallography Open Database"}, "notes_on_the_results": {"notes": ["Band gap (r²SCAN0): 2.93 eV, direct. That is in the zone of the magnetic cell, which is twice as large as the crystal's primitive cell and folds its bands. r²SCAN's own gap is 0.39 eV, and direct.", "Moments in r²SCAN0: Fe 3.40 (3.19 before) μB, with a net moment of 0.00 μB per formula unit."]}, "run_times": {"this_calculation": ["r²SCAN0 single point (136 atoms, 4 k-points, spin-polarised): 16 min on 32 vCPUs (AMD EPYC)."]}}